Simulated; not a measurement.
{"formula": "VGeSi", "space_group": "P3_212", "property": "Bader charges", "method": {"name": "r²SCAN, with Bader's analysis of the density", "program": "our DFT code", "known_error": "In our tests on over 100 crystals, our DFT code's and VASP's mean charges of an element differed by 0.01 e in the median, and by about 0.3 e at most, in perchlorates, where our DFT code's match a calculation with all the electrons."}, "notes": ["A Bader charge is not an oxidation state: in a salt it's usually smaller, and in an alloy it also counts how the atoms share the space.", "Our own script averages the atoms' charges, and gives any maximum of the density on a bond between two like atoms of a non-metal or metalloid to those atoms.", "Electrons between the atoms, as in an electride, count as an atom's unless the density has a maximum there."], "caution": "The crystal's structure or ground state is in some doubt; see the notes after the results.", "structure": {"cell": {"a": 4.653, "c": 6.457}, "sites": [["V", "3a", 0.1642, 0.8358, "2/3"], ["Ge", "3a", 0.5021, 0.4979, "2/3"], ["Si", "3a", 0.8312, 0.1688, "2/3"]], "relaxed_in": "r²SCAN", "starting_structure": "a calculated one from the Alexandria database"}, "values": {"mean_charges_e": {"V": 0.93, "Ge": -0.53, "Si": -0.4}, "mean_basin_volumes_Å3": {"V": 10.1, "Ge": 15.5, "Si": 14.7}}, "ground_state": {"method": "r²SCAN", "program": "our DFT code", "energy_above_hull_meV_per_atom": 109, "magnetic_order": "ferromagnetic", "kind_of_order_is_decided_in_this_method": false}, "notes_on_the_results": {"notes": ["The remaining notes are on the crystal's structure and ground state.", "The magnetic order is undecided, since the lowest states are too close to rank with confidence. DFT often gives a metal weak moments that the real one lacks, so this one's may not be real."]}, "run_times": {"this_property": ["Our DFT code, r²SCAN single point with Bader charges (9 atoms, 968 k-points, spin-polarised): 64 s on 16 vCPUs (Intel Xeon)."]}}